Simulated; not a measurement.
{"formula": "CaLa5Ir4", "space_group": "C2/m", "property": "Bader charges", "method": {"name": "r²SCAN, with Bader's analysis of the density", "program": "our DFT code", "known_error": "In our tests on over 100 crystals, our DFT code's and VASP's mean charges of an element differed by 0.01 e in the median, and by about 0.3 e at most, in perchlorates, where our DFT code's match a calculation with all the electrons."}, "notes": ["Sites are numbered by element in the order of the structure's list, and are given only where an element's atoms differ by 0.05 e or more.", "A Bader charge is not an oxidation state: in a salt it's usually smaller, and in an alloy it also counts how the atoms share the space.", "Our own script averages the atoms' charges, and gives any maximum of the density on a bond between two like atoms of a non-metal or metalloid to those atoms.", "Electrons between the atoms, as in an electride, count as an atom's unless the density has a maximum there.", "The values leave out spin–orbit coupling."], "values": {"mean_charges_e": {"Ca": 1.32, "La": 1.28, "Ir": -1.94}, "charges_of_unlike_sites_e": {"La1": 1.34, "La2": 1.25, "La3": 1.29, "Ir1": -2.06, "Ir2": -1.81}, "mean_basin_volumes_Å3": {"Ca": 14.7, "La": 23.6, "Ir": 33.6}}, "structure": {"cell": {"a": 14.818, "b": 5.084, "c": 7.133, "beta": 95.66}, "sites": [["Ca", "2a", 0, 0, 0], ["La", "2c", 0, 0, 0.5], ["La", "4i", 0.3321, 0, 0.467], ["La", "4i", 0.3408, 0, 0.9711], ["Ir", "4i", 0.1709, 0, 0.7537], ["Ir", "4i", 0.4871, 0, 0.7314]], "relaxed_in": "r²SCAN", "starting_structure": "a calculated one from the Alexandria database"}, "ground_state": {"method": "r²SCAN", "program": "our DFT code", "energy_above_hull_meV_per_atom": 36, "magnetic_order": "none"}, "run_times": {"this_property": ["Our DFT code, r²SCAN single point with Bader charges (10 atoms, 360 k-points): 19 s on 16 vCPUs (AMD EPYC)."]}}